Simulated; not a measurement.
{"formula": "HoNiSb", "space_group": "F-43m", "property": "effective masses", "method": {"name": "r²SCAN without spin–orbit coupling or phonons, as the bare bands' conductivity masses, averaged over each edge's carriers at 300 K", "program": "Our DFT code and BoltzTraP2 26.3.1", "known_error": "We have no test on the edges of a gap that may lie between d levels, whose masses depend strongly on the functional."}, "notes": ["The distance to the next band is the least at one k-point, among the states within 0.1 eV of the edge.", "Real 4f levels, which are left out, can lie within the gap, and then take the place of a band edge.", "Spin–orbit coupling splits a degenerate valence top, and in our tests on nine cubic crystals made the holes' density-of-states mass 1.8 times lighter.", "The remaining notes are on the crystal's structure and ground state.", "Ho is calculated as trivalent, with its 4f electrons held in the core, so their moment and levels are left out. Its PAW file is pslibrary's, regenerated with an added f projector that was set by agreement with VASP.", "The ground state's values with spin–orbit coupling are our DFT code's without it, plus the changes that VASP finds in r²SCAN, since our DFT code can't add it with our PAW files that hold 4f electrons in the core."], "caution": "The crystal's structure or ground state is in some doubt; see the notes after the results.", "structure": {"cell": {"a": 6.288}, "sites": [["Ho", "4a", 0, 0, 0], ["Ni", "4c", 0.25, 0.25, 0.25], ["Sb", "4b", 0.5, 0.5, 0.5]], "relaxed_in": "r²SCAN", "starting_structure": "a measured one from the Crystallography Open Database"}, "values": {"electron_mass_mₑ": 0.65, "electron_density_of_states_mass_mₑ": 2.8, "effective_density_of_conduction_states_at_300_K_per_cm3": 1.1e+20, "conduction_bottom_at": "X", "distance_to_the_next_conduction_band_eV": 2.21, "hole_mass_mₑ": 0.31, "hole_density_of_states_mass_mₑ": 0.99, "effective_density_of_valence_states_at_300_K_per_cm3": 2.5e+19, "valence_top_at": "Γ", "distance_to_the_next_valence_band_eV": 0.0}, "ground_state": {"method": "r²SCAN", "program": "our DFT code", "energy_above_hull_meV_per_atom": 0, "magnetic_order_without_4f_moments": "none"}, "notes_on_the_results": {"notes": ["Three bands meet at the valence top.", "The remaining notes are on the crystal's structure and ground state.", "Learned potentials relaxed some other structures of this formula and put them higher, and DFT didn't calculate them, so one may still be lower.", "Without spin–orbit coupling, a narrow gap in r²SCAN of a compound of Sb, Te, Hg or Tl can be too wide as well as too narrow."]}, "run_times": {"this_property": ["Our DFT code, r²SCAN single point with band energies, 6 runs (3 atoms, 7×7×7 k-mesh): from 7 s (bands at 115 k-points) to 12 s (bands at 320 k-points) on 4 vCPUs (AMD EPYC), summing to 53 s.", "BoltzTraP2, band interpolation and Boltzmann transport (3 atoms, 4 bands, 562 irreducible k-points): 28 s on 4 vCPUs (Intel Xeon).", "Together these used 5.4 vCPU-minutes."]}}